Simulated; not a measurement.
{"formula": "CsScSn2Cl8", "space_group": "P-3", "property": "relaxed structure and formation energy", "method": {"name": "r²SCAN+rVV10", "program": "dft"}, "notes": ["A learned potential took the relaxation's first steps, and DFT finished it. No distortion of lower symmetry was looked for, except any that an order of spins or orbitals brings, so the crystal may be unstable against one.", "The values with spin–orbit coupling rest on a further run, with no atom moved. All the others leave it out.", "The hull is built from a list of measured and predicted phases of these elements, in the same method. Most of those were relaxed by a learned potential and then loosely by DFT, which in a few left the potential's cell as it was.", "In our tests the cohesive energies of 22 transition metals missed by 0.4 eV per atom on average, and a compound carries its elements' errors in proportion.", "A label such as Cl1 counts that element's sites, in the structure's order.", "Our list of phases has no other structure of this formula, so none was compared.", "The gap of a halide in r²SCAN+rVV10 is typically 25 to 35% too narrow, by our tests."], "structure": {"cell": {"a": 6.796, "c": 8.781}, "sites": [["Cs", "1a", 0, 0, 0], ["Sc", "1b", 0, 0, 0.5], ["Sn", "2d", "1/3", "2/3", 0.3445], ["Cl", "2d", "1/3", "2/3", 0.0655], ["Cl", "6g", 0.0842, 0.3292, 0.6655]], "relaxed_in": "r²SCAN+rVV10", "before_relaxation": {"source": "a calculated one from the Alexandria database", "space_group": "P-1", "cell": {"a": 7.02, "b": 7.074, "c": 9.206, "alpha": 89.34, "beta": 89.71, "gamma": 61.39}, "sites": [["Cs", "1a", 0, 0, 0], ["Sc", "1b", 0, 0, 0.5], ["Sn", "2i", 0.3373, 0.3308, 0.6444], ["Cl", "2i", 0.0592, 0.6881, 0.3436], ["Cl", "2i", 0.2583, 0.062, 0.3444], ["Cl", "2i", 0.3065, 0.7509, 0.6609], ["Cl", "2i", 0.3393, 0.3205, 0.9129]]}}, "values": {"formation_energy_eV_per_atom": -1.838, "energy_above_hull_meV_per_atom": 41, "cohesive_energy_eV_per_atom": 3.71, "band_gap_eV": 3.2, "gap_is_direct": true, "least_direct_gap_eV": 3.2, "density_g_per_cm3": 3.3, "volume_Å3_per_atom": 29.27, "magnetic_order": "none", "formation_energy_with_spin_orbit_eV_per_atom": -1.833, "band_gap_with_spin_orbit_eV": 3.18, "least_direct_gap_with_spin_orbit_eV": 3.18, "dimensions_of_bonding": 3, "is_polar": false, "nearest_neighbours_Å": {"Sn–Cl": 2.45, "Sc–Cl": 2.48, "Cs–Cl": 3.56}, "neighbours": {"Cs": "12 Cl (6 at 3.56 and 6 at 3.97 Å)", "Sc": "6 Cl at 2.48 Å [ScCl₆ octahedron]", "Sn": "4 Cl (1 at 2.45 and 3 at 2.85 Å) [SnCl₄, with angles of 88 and 120°]", "Cl1": "1 Sn at 2.45 Å and 3 Cs at 3.97 Å", "Cl2": "1 Sc at 2.48 Å, 1 Sn at 2.85 Å (Sc–Cl–Sn 102°) and 1 Cs at 3.56 Å"}, "lowest_mixture_of_other_formulas": [{"formula": "SnCl2", "space_group": "Pnma", "share_of_atoms": 0.5, "formation_energy_eV_per_atom": -1.218, "structure_is_from": "the Materials Project"}, {"formula": "Cs3Sc2Cl9", "space_group": "R-3c", "share_of_atoms": 0.389, "formation_energy_eV_per_atom": -2.547, "structure_is_from": "the Materials Project"}, {"formula": "ScCl3", "space_group": "R-3", "share_of_atoms": 0.111, "formation_energy_eV_per_atom": -2.51, "structure_is_from": "the Materials Project"}], "energy_above_that_mixture_meV_per_atom": 41}, "notes_on_the_results": {"notes": ["The crystal's relaxation began in space group P-1 with 12 atoms in the primitive cell, and ended within 0.03 Å of the higher symmetry of space group P-3.", "Through its 6 Cl, Sc shares corners with 6 Sn. Through its 4 Cl, Sn shares corners with 3 Sc. That count leaves out Cs.", "The formation energy is relative to bcc Cs, hcp Sc (ferromagnetic in r²SCAN+rVV10, unlike the real metal; the moments lower that metal by about 40 meV per Sc atom), grey Sn and Cl₂ molecules.", "No moments survive from a start with parallel spins.", "The band gap is direct, at L. The valence bands are as high at a point near k = (0.48, −0.04, 0.34), to within 0.01 eV. Here k is in the reciprocal axes of the conventional cell."], "on_the_method": {"known_error": "On compounds with a large volume per atom in our tests, it missed measured formation enthalpies by 0.06 eV per atom and volumes by 1.7% on average. Its competing phases and elements may have used any of our builds. Put on one zero, their energies agreed within 0.13 meV per atom in nine of ten, but about one magnetic run in fifty ended in another state."}}, "run_times": {"relaxation_and_ground_state": ["The learned potential PET-MAD, first guess at the structure, which DFT may not use (12 atoms): 15 s on 4 vCPUs (Intel Xeon).", "r²SCAN+rVV10 single point (12 atoms, 32 k-points, spin-polarised): 14 s on 16 vCPUs (Intel Xeon).", "r²SCAN+rVV10 single point (12 atoms, 3×3×3 k-mesh): 9 s on 4 vCPUs (Intel Xeon).", "r²SCAN+rVV10 relaxation, 2 runs (12 atoms): 13 s (144 k-points, 2 steps) and 19 s (32 k-points, 9 steps) on 16 vCPUs (Intel Xeon).", "r²SCAN+rVV10 single point with band energies, 2 runs (12 atoms, 32 k-points): 10 s (bands at 111 k-points) and 17 s (bands at 104 k-points) on 16 vCPUs (Intel Xeon).", "r²SCAN+rVV10+SOC single point with band energies (12 atoms, 3×3×3 k-mesh, bands at 12 k-points): 17 s on 16 vCPUs (Intel Xeon).", "Together these used 26 vCPU-minutes."]}}